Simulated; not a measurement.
{"formula": "C7NBrF4", "space_group": "Pna2_1", "property": "electric field gradients and quadrupole couplings", "method": {"name": "r²SCAN+rVV10", "program": "dft", "known_error": "In our tests on 74 crystals, 83 quadrupole couplings of various elements lay typically 10% from the measured ones, and within 25% four times in five, though small ones can be far off."}, "notes": ["The gradients are for atoms at rest. Vzz is the tensor's principal value of largest size. A coupling is the size of eQVzz/h, for the isotope's tabulated quadrupole moment Q (Stone, IAEA, INDC(NDS)-0833, 2021). A site's number counts its element's sites in the structure's order.", "The remaining notes are on the crystal's structure and ground state.", "In a crystal of molecules, the gap in r²SCAN+rVV10 was typically 35 to 45% narrower than by G₀W₀ in our tests."], "caution": "Some of these results are doubtful; see the notes after them.", "structure": {"cell": {"a": 14.193, "b": 8.222, "c": 6.024}, "sites": [["C", "4a", 0.0795, 0.23, 0], ["C", "4a", 0.0908, 0.3673, 0.1299], ["C", "4a", 0.113, 0.0801, 0.0721], ["C", "4a", 0.1336, 0.3574, 0.3385], ["C", "4a", 0.1417, 0.4968, 0.4743], ["C", "4a", 0.1562, 0.0693, 0.2788], ["C", "4a", 0.1665, 0.206, 0.4098], ["N", "4a", 0.1461, 0.6102, 0.5872], ["Br", "4a", 0.1062, 0.8974, 0.8896], ["F", "4a", 0.0366, 0.2438, 0.8047], ["F", "4a", 0.0612, 0.5101, 0.0552], ["F", "4a", 0.1904, 0.9288, 0.3508], ["F", "4a", 0.2101, 0.193, 0.6038]], "relaxed_in": "r²SCAN+rVV10", "starting_structure": "a measured one from the Crystallography Open Database"}, "values": {"sites": {"C1": {"Vzz_1e21_V_per_m2": 3.9, "asymmetry": 0.5}, "C2": {"Vzz_1e21_V_per_m2": 3.71, "asymmetry": 0.72}, "C3": {"Vzz_1e21_V_per_m2": -2.12, "asymmetry": 0.85}, "C4": {"Vzz_1e21_V_per_m2": 1.11, "asymmetry": 0.58}, "C5": {"Vzz_1e21_V_per_m2": -3.12, "asymmetry": 0.03}, "C6": {"Vzz_1e21_V_per_m2": 3.76, "asymmetry": 0.55}, "C7": {"Vzz_1e21_V_per_m2": 3.76, "asymmetry": 0.71}, "N": {"Vzz_1e21_V_per_m2": -8.1, "asymmetry": 0.21, "isotope": "14N", "quadrupole_coupling_size_MHz": 4.0, "highest_NQR_line_MHz": 3.22}, "Br": {"Vzz_1e21_V_per_m2": 85.4, "asymmetry": 0.15, "Vzz_axis": "towards a neighbouring C", "isotope": "79Br", "quadrupole_coupling_size_MHz": 637, "highest_NQR_line_MHz": 320}, "F1": {"Vzz_1e21_V_per_m2": 28.8, "asymmetry": 0.15}, "F2": {"Vzz_1e21_V_per_m2": 28.8, "asymmetry": 0.15}, "F3": {"Vzz_1e21_V_per_m2": 28.9, "asymmetry": 0.15}, "F4": {"Vzz_1e21_V_per_m2": 28.7, "asymmetry": 0.16}}}, "ground_state": {"method": "r²SCAN+rVV10", "program": "dft", "energy_above_hull_meV_per_atom": 343, "magnetic_order": "none"}, "notes_on_the_results": {"notes": ["By Löwdin's projections, Br's p orbital along the axis of Vzz holds 1.11 electrons, and the two across it 1.93 each on average. These counts move charge from anions to cations, so they compare only between sites with like neighbours, and to about 0.03 electron. In our tests such counts followed large changes of a gradient, but not always those of about 10%.", "Where the asymmetry is near 1, Vzz's sign and axis say little.", "The remaining notes are on the crystal's structure and ground state.", "Its volume ends 6% smaller than in the measured structure from which it began. The calculation leaves out thermal and zero-point expansion."]}, "run_times": {"this_property": ["r²SCAN+rVV10 single point with electric field gradients (52 atoms, 60 k-points): 34 s on 16 vCPUs (Intel Xeon).", "r²SCAN+rVV10 single point (52 atoms, 60 k-points): 85 s on 16 vCPUs (Intel Xeon).", "Together these used 32 vCPU-minutes."]}}